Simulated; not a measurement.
{"formula": "La3IrIn3Si2", "space_group": "P-62m", "property": "Mössbauer parameters", "of": {"nucleus": "193Ir"}, "method": {"name": "r²SCAN", "program": "dft", "known_error": "These runs use's own PAW data, which differ from the ground state's."}, "notes": ["Spin–orbit coupling is left out, which can move the gradients at and beside Ir and In. In our tests it moved some heavy elements' by next to nothing, and Bi's in Bi₂Se₃ by over half."], "structure": {"cell": {"a": 7.477, "c": 4.499}, "sites": [["La", "3f", 0.4058, 0, 0], ["Ir", "1a", 0, 0, 0], ["In", "3g", 0.7618, 0, 0.5], ["Si", "2d", "1/3", "2/3", 0.5]], "relaxed_in": "r²SCAN", "starting_structure": "a guess, made by putting other elements into a known structure and scaling its cell"}, "values": {"sites": {"Ir": {"isomer_shift_mm_per_s": 0.14, "quadrupole_splitting_mm_per_s": 1.27, "Vzz_1e21_V_per_m2": 8.26, "asymmetry": 0, "Vzz_axis": "along c"}}}, "ground_state": {"method": "r²SCAN", "program": "dft", "energy_above_hull_meV_per_atom": 93, "magnetic_order": "none"}, "notes_on_the_results": {"notes": ["The parameters are for atoms at rest. Velocities are for the γ ray of 73 keV. The splitting has the sign of eQVzz, for the ground level's tabulated quadrupole moment Q of +751 mb (Stone, IAEA, INDC(NDS)-0833, 2021).", "By Löwdin's projections in the DFT code, Ir's d orbitals hold 8.04 electrons, and dxy + dx²−y² − (dxz + dyz)/2 − dz² is +0.16, with z along the axis of Vzz. These counts move charge from anions to cations, so they compare only between sites with like neighbours, and to about 0.03 electron. A positive imbalance makes Vzz more positive, but uneven p orbitals, which aren't counted, often outweigh it.", "The isomer shift is against Ir metal, from the density at the nucleus by a straight line that is fitted to the measured shifts of 7 sites. So few sites make the known error itself unsure, and five of them are complex ions, which we calculated in salts of our own choice."]}, "run_times": {"this_property": ["r²SCAN single point with electric field gradients (9 atoms, 2,178 k-points): 2.0 min on 4 vCPUs (Intel Xeon).", "r²SCAN single point with electric field gradients on a coarser k-mesh as a check (9 atoms, 1,134 k-points): 1.7 min on 4 vCPUs (Intel Xeon).", "r²SCAN single point (9 atoms, 539 k-points): 33 s on 4 vCPUs (AMD EPYC).", "Together these used 17 vCPU-minutes."]}}